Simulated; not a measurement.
{"formula": "CaCu2Al2", "space_group": "I4/mmm", "property": "core-level shift in X-ray photoemission", "of": {"line": "Al 2p", "reference": "aluminium, in space group 225"}, "method": {"name": "r²SCAN without spin–orbit coupling, with a core electron lifted to the Fermi level on one atom in a supercell of 80 atoms, and the valence electrons relaxed (ΔSCF). Our own script subtracts the reference crystal's result", "program": "VASP 6.6.1", "known_error": "In our tests on 43 lines of metals it missed the measured shifts by 0.3 eV on average, and Pd's and Pt's in intermetallics were about 0.6 too high."}, "notes": ["The sites of Al are numbered as the structure lists them, and a value without a site is the mean over its atoms.", "A positive shift is a higher binding energy than the reference's. The initial-state part is from the level's depth in the ground state, and the screening part is positive where the hole is screened less well than in the reference. Satellites, vibrations and surfaces are left out.", "The level's depth is from the crystal's own cell, and the screening part from two runs of the supercell with the same settings, with the hole and without. There the hole's atom is a species of its own, and the others may have softer PAW files.", "The reference was calculated at its measured structure."], "values": {"binding_energy_from_the_fermi_level_eV": 71.82, "binding_energy_shift_eV": -0.88, "initial_state_part_eV": -0.85, "screening_part_eV": -0.03, "binding_energy_from_the_fermi_level_by_site_eV": {"Al1": 72.09, "Al2": 71.56}, "binding_energy_shift_by_site_eV": {"Al1": -0.61, "Al2": -1.14}, "initial_state_part_by_site_eV": {"Al1": -0.62, "Al2": -1.07}, "screening_part_by_site_eV": {"Al1": 0.01, "Al2": -0.07}, "counted_from": "the Fermi level", "reference_counted_from": "the Fermi level"}, "structure": {"cell": {"a": 4.196, "c": 20.242}, "sites": [["Ca", "4e", 0, 0, 0.1284], ["Cu", "4d", 0, 0.5, 0.25], ["Cu", "4e", 0, 0, 0.4333], ["Al", "4c", 0, 0.5, 0], ["Al", "4e", 0, 0, 0.3114]], "relaxed_in": "r²SCAN", "starting_structure": "a calculated one from the Alexandria database"}, "ground_state": {"method": "r²SCAN", "program": "our DFT code", "energy_above_hull_meV_per_atom": 65, "magnetic_order": "none"}, "notes_on_the_results": {"notes": ["The remaining notes are on the crystal's structure and ground state.", "Another structure of this formula, one from Alexandria in space group I4/mmm too but with its atoms arranged differently, lies 20 meV per atom below the crystal."]}, "run_times": {"this_property": ["VASP, r²SCAN ground state with its core levels, 2 runs: 12 s (1 atom, 23×23×23 k-mesh) and 95 s (10 atoms, 576 k-points) on 16 vCPUs (AMD EPYC).", "VASP, r²SCAN ΔSCF core-level binding energy from a ground state and a core-hole run, 3 runs: from 77 s (27 atoms, 4×4×4 k-mesh) to 31 min (80 atoms, 25 k-points) on 16 vCPUs (AMD EPYC), summing to 52 min.", "Together these used 14 vCPU-hours.", "Its runs, timed or not, include those on its reference."]}}